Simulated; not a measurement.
{"formula": "La2AgO2", "space_group": "I4/mmm", "property": "optical response and colour of a metal", "method": {"name": "r²SCAN", "program": "dft", "known_error": "In our tests on 21 metals, its reflectance near 633 nm missed the measured one by 4 percentage points in the median, but by 19 to 28 in copper, TiN and AuAl₂, and in an earlier test by 38 in VN."}, "notes": ["The spectrum is that of independent particles, without local fields or spin–orbit coupling. The free electrons' damping isn't calculated, but taken as 0.1 eV. The transitions between bands are smeared by 0.1 eV, and their lifetimes, which would smooth peaks and dips, are left out.", "A reflectance is a flat surface's at normal incidence, and the colour is that of its mirror reflection in daylight. They and ε are means over polarisations. The film is free-standing and has that mean ε, and the sunlight is AM1.5G. The sphere is far smaller than the wavelength, and a value for a range is a mean over photon energy.", "r²SCAN puts the filled d bands of Ag too high, so any transitions from them begin too low, in a true metal by some tenths of an eV. r²SCAN misplaces the f levels of La, so the transitions from or to them are unreliable.", "The lowest plasmon is taken as the first energy at which ε₁ rises through zero with an ε₂ under 2, or under 5 if that zero is sharp. The strongest peak of energy loss can lie far higher."], "values": {"unscreened_plasma_energy_of_free_electrons_eV": 3.07, "least_unscreened_plasma_energy_over_polarisations_eV": 0.53, "polarisation_of_plasmon_and_onset": "across c", "lowest_plasmon_eV": 1.52, "interband_onset_eV": null, "width_of_clear_window_above_plasmon_eV": 0.15, "reflectance_percent": {"450 nm": 25, "550 nm": 22, "633 nm": 24, "650 nm": 23}, "permittivity_at_633_nm": {"ε1": 5.7, "ε2": 3.8}, "interband_ε2": {"0.5 eV": 9.1, "0.75 eV": 3.9, "1 eV": 2.4, "1.25 eV": 1.8, "1.5 eV": 1.1, "2 eV": 3.9, "3 eV": 4.6, "5 eV": 3.7}, "colour_CIELAB": {"L*": 55, "a*": 2, "b*": -3, "C*": 4}, "sunlight_absorbed_by_an_opaque_piece_percent": 64, "daylight_through_a_10_nm_film_percent": 63, "width_of_hyperbolic_range_eV": 1.16, "absorption_of_a_small_sphere_in_water_um2_per_um3": {"400 to 700 nm": 15, "700 to 1350 nm": 18}, "mean_interband_ε2_from_800_to_2500_nm": 3.0}, "structure": {"cell": {"a": 4.131, "c": 12.884}, "sites": [["Ag", "2a", 0, 0, 0], ["La", "4e", 0, 0, 0.3423], ["O", "4d", 0, 0.5, 0.25]], "relaxed_in": "r²SCAN", "starting_structure": "a calculated one from the Alexandria database"}, "ground_state": {"method": "r²SCAN", "program": "dft", "energy_above_hull_meV_per_atom": 0, "magnetic_order": "none"}, "notes_on_the_results": {"notes": ["The free electrons' plasma energy is 3.07 eV (3.7 across c and 0.5 along c). The plasmon is given for light polarised across c, where the crystal conducts best. With the transitions between bands, the lowest plasmon lies at 1.52 eV, where that polarisation's ε₁ rises through zero and ε₂, with the free electrons' part, is 0.83. By axis, the lowest plasmons are: 1.52 eV across c and 3.93 eV (a zero at 0.14 eV is too damped) along c.", "Up to 8 eV, the mean ε₂ of the transitions between bands has local peaks of 6.2 at 3.5 eV, 6.0 at 5.4 eV and 5.3 at 6.4 eV. For light polarised across c, the ε₂ of the transitions between bands is already over 1 at 0.3 eV, the lowest energy that is looked at, so no onset is given. But it falls under 1 higher up. Counting only energies below 5 eV, it stays there longest from 1.26 eV, and that stretch ends at 1.68 eV. It stays under 1 from the plasmon up to 1.68 eV, which is a clear window of 0.15 eV.", "At 633 nm, depending on the polarisation, it reflects 22% across c and 28% along c, a contrast of 6 points.", "Between 0.5 and 5 eV, a small sphere of it in water absorbs with its most prominent peak at 1.32 eV, where its cross-section for each volume is 67 μm² per μm³ and ε is −3.3 + 1.4i for the polarisation that absorbs most. The sphere's plasmon needs ε₁ near −3.5 and a small ε₂.", "From 0.3 eV, the lowest energy that is looked at, to 1.46 eV the crystal is hyperbolic: ε₁ is negative for one polarisation and positive for another, and in both larger in size than ε₂. The loss matters least at 1.04 eV, where ε is −9.7 + 3.2i across c and 9.0 + 2.9i along c. Its upper end is set by the negative ε₁, and just beyond it ε is −0.86 + 0.91i across c."]}, "run_times": {"this_property": ["r²SCAN single point with independent-particle optics (5 atoms, 576 k-points, 84 bands, k·p interpolation between the k-points): 44 s on 4 vCPUs (AMD EPYC)."]}}